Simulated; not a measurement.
{"formula": "CeScGe", "space_group": "I4/mmm", "property": "Bader charges", "method": {"name": "r²SCAN, with Bader's analysis of the density", "program": "our DFT code", "known_error": "In our tests on over 100 crystals, our DFT code's and VASP's mean charges of an element differed by 0.01 e in the median, and by about 0.3 e at most, in perchlorates, where our DFT code's match a calculation with all the electrons."}, "notes": ["A Bader charge is not an oxidation state: in a salt it's usually smaller, and in an alloy it also counts how the atoms share the space.", "Our own script averages the atoms' charges, and gives any maximum of the density on a bond between two like atoms of a non-metal or metalloid to those atoms.", "Electrons between the atoms, as in an electride, count as an atom's unless the density has a maximum there.", "The remaining notes are on the crystal's structure and ground state.", "r²SCAN leaves the 4f electron of trivalent Ce at the Fermi level, which can make an insulator a metal. A partly filled 4f shell has several states in r²SCAN, and a calculation can end in one that is up to 0.1 eV per atom above the lowest.", "r²SCAN can give a metal moments that are too large, or that the real one lacks, and can choose the wrong order."], "caution": "The crystal's structure or ground state is in some doubt; see the notes after the results.", "values": {"mean_charges_e": {"Ce": 1.17, "Sc": 0.99, "Ge": -2.16}, "mean_basin_volumes_Å3": {"Ce": 25.8, "Sc": 16.1, "Ge": 33.5}}, "structure": {"cell": {"a": 4.322, "c": 16.169}, "sites": [["Ce", "4e", 0, 0, 0.1794], ["Sc", "4c", 0, 0.5, 0], ["Ge", "4e", 0, 0, 0.3806]], "relaxed_in": "r²SCAN", "starting_structure": "a calculated one from the Materials Project"}, "ground_state": {"method": "r²SCAN", "program": "our DFT code", "energy_above_hull_meV_per_atom": 1, "magnetic_order": "antiferromagnetic", "kind_of_order_is_decided_in_this_method": false}, "notes_on_the_results": {"notes": ["The remaining notes are on the crystal's structure and ground state.", "The magnetic order is undecided, since the states that were compared may fill their orbitals differently."]}, "run_times": {"this_property": ["Our DFT code, r²SCAN single point with Bader charges (12 atoms, 288 k-points, spin-polarised): 35 s on 16 vCPUs (AMD EPYC)."]}}